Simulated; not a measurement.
{"title": "Diffusion of Ru through Ti₂AlC, by Al vacancies", "series": ["Guests in Ti₂AlC, on the Al site", "Ru in conducting carbides, on a metal's site"], "method": "Plane-wave PAW DFT in our DFT code, in a neutral periodic cell of the ideal crystal, of fixed size, at 0 K, with no zero-point energy or spin–orbit coupling. The learned potential PET-OMat-S 1.0 proposed starting structures, and gives none of the values. r²SCAN relaxed them with quicker settings: a 2×2×2 k-mesh, a smearing of 0.2 eV, coarser grids, larger cores for a host's late metals, and plane waves that fade out around 390 eV. r²SCAN's energies are single points at those structures, on a 6×6×5 mesh (interpolated from a coarser one) with that cutoff at 450 eV and a search for lower electronic and magnetic states, and are extrapolated from a smearing of 0.1 eV to none. PBEsol, RPBE and optB86b-vdW gave single points on the coarse mesh, with spin only where r²SCAN has moments and with those structures stretched to each one's own lattice, and take r²SCAN's correction for the mesh. ", "search": "The potential found 9 forms and tried 45 paths between them. r²SCAN then made 10 relaxations, screened the saddles that could matter by single points, and made 7 climbing-image elastic bands, from bent starts. No saddle's vibrations were calculated. The search allows one vacancy, within 6.1 Å of the guest, and at most one host atom on a wrong site, so it leaves out clusters of vacancies. This is diffusion through the perfect lattice, while in a real film grain boundaries are often much faster.", "definitions": "The migration barrier is the highest saddle of the lowest path found on which the guest can travel without end, over the defect's lowest form. The pair has to travel as a whole, so the vacancy must also get round the guest, or leave it and come back. A binding energy is positive where the two attract. The activation energies are the highest saddle over the lone guest on its site, with and without the cost of making the vacancy, and hold at low temperature while few guests are paired. But where a vacancy costs less than the binding energy, most guests on these sites are paired in equilibrium, so the one with equilibrium vacancies counts from the pair, and equals the migration barrier. Clusters aren't allowed for. A guest that prefers another sort of site has to pay that difference too. A removed host atom joins its own pure element (hexagonal close-packed Ti; face-centred cubic Al; diamond), so energies for different sites aren't for one equilibrium. A relaxation volume is by how much the defect would swell the crystal at a fixed shape (which the bulk modulus also assumes), and directions are on the conventional cell's three axes.", "known_errors": "Against measurements, the main method's activation energies with equilibrium vacancies, taken at a pure element's chemical potential or midway between the two and not at these records' narrower limits, were 51% off on average (2.25 eV, and at worst 101% too high, for Mo in MoSi₂) for 10 cases in TiC, ZrC, NbC, NiAl, MoSi₂, TiSi₂, CoSi₂ and TiN, and 9 were too high. That misses our mark for the values. The other functionals erred alike. The cell's size and the search's limits explain a part. The rest, which wasn't tested, is probably that real samples are off stoichiometry, and diffuse by clusters of defects or along boundaries. So diffusion in a real film may be many decades faster. The barrier wasn't checked apart from the other terms. In tests, a final mesh 1.6 times as dense moved 9 barriers by 0.01 eV on average (0.4% of their size, and 0.03 eV at most), and 21 vacancies' formation energies by 0.03 eV on average (1.4% of their size, and 0.13 eV at most). Cells of twice the size moved 14 barriers by 0.09 eV on average (3.0% of their size, and 0.39 eV at most), and 12 vacancies' formation energies by 0.07 eV on average (2.3% of their size, and 0.29 eV at most). VASP in our DFT code's place moved 7 barriers by 0.01 eV on average (0.3% of their size, and 0.02 eV at most), and 4 vacancies' formation energies by 0.01 eV on average (0.3% of their size, and 0.02 eV at most). The search can miss a lower path or form. Of 53 routes that a test searched again, twice as hard and with other potentials, 4 ended with a saddle or a resting form over 0.1 eV lower, and 2 with one that much higher, by up to 23% of the barrier. Binding energies are less sure in proportion. The denser mesh moved 7 of them by 0.03 eV on average (9% of their size, and 0.06 eV at most), and the larger cells moved 10 by 0.04 eV (10%, and 0.14 eV at most).", "doubts": ["Some of these results are doubtful; see the notes after them."], "host": {"name": "Ti₂AlC", "structure": "layered MAX phase", "space_group": "P6_3/mmc (194)", "r²SCAN lattice constants, Å": [3.055, 3.055, 13.717], "r²SCAN bulk modulus, GPa": 147, "supercell": "128 sites, at least 12.22 Å from their images", "formation energy, eV per atom": {"r²SCAN": -0.83, "PBEsol": -0.77, "RPBE": -0.74, "optB86b-vdW": -0.77}, "r²SCAN mean Bader charges, e": {"Ti": 1.45, "Al": -0.82, "C": -2.07}}, "values": {"migration barrier, eV": {"r²SCAN": 0.87, "PBEsol": 0.9, "RPBE": 0.84, "optB86b-vdW": 0.83}, "vacancy's formation energy, eV": {"against pure Al": {"r²SCAN": 3.05, "PBEsol": 3.01, "RPBE": 2.76, "optB86b-vdW": 3.0}}, "activation energy with equilibrium vacancies, eV": {"against pure Al": {"r²SCAN": 3.64, "PBEsol": 3.59, "RPBE": 3.31, "optB86b-vdW": 3.55}}, "binding energy of the lowest pair, eV": {"r²SCAN": 0.28, "PBEsol": 0.33, "RPBE": 0.3, "optB86b-vdW": 0.28}, "activation energy at a fixed concentration of vacancies, eV": {"r²SCAN": 0.6, "PBEsol": 0.58, "RPBE": 0.55, "optB86b-vdW": 0.56}, "r²SCAN binding energy of a pair 5.29 Å apart, partly with the quicker settings, eV": 0.15, "the path's highest hop that moves the guest": {"in which": "the guest moves 3.27 Å", "its top over the lowest pair, eV": {"r²SCAN": 0.52, "PBEsol": 0.48, "RPBE": 0.43, "optB86b-vdW": 0.4}}, "directions": "That barrier is for travel within the (0 0 1) plane or any equivalent. No way in all three dimensions was established. A vacancy that goes further than 6.1 Å from the guest wasn't tried, and might open more directions at that barrier.", "agreement": "r²SCAN, PBEsol, RPBE and optB86b-vdW put the migration barrier from 0.83 to 0.90 eV, a spread of 8% of r²SCAN's value."}, "rates": {"about": "Each is log₁₀ of a rate in s⁻¹, as ν exp(−E/kT) with that functional's energy. ν is 3.8 THz, the frequency in a sine-shaped well of the limiting hop's r²SCAN height, length and mass. That leaves out the entropy and the number of equivalent hops, which can add two or more decades, and an error of 0.1 eV is 0.75 decades at 400 °C.", "one pair's passages over the highest saddle": {"100 °C": {"r²SCAN": 0.8, "PBEsol": 0.4, "RPBE": 1.2, "optB86b-vdW": 1.3}, "400 °C": {"r²SCAN": 6.1, "PBEsol": 5.8, "RPBE": 6.3, "optB86b-vdW": 6.3}, "800 °C": {"r²SCAN": 8.5, "PBEsol": 8.3, "RPBE": 8.6, "optB86b-vdW": 8.7}}}, "the lowest form, in r²SCAN": {"form": "The guest is on a site of Al, 0.68 Å from its centre. Empty site: Al (3.7 Å from the guest).", "guest's nearest atoms' distances, Å": {"Al": [2.57, 2.58, 3.02, 3.07], "Ti": [2.7, 2.7, 2.71, 2.72, 3.24, 3.24]}, "guest's Bader charge, e": -2.51, "guest's Bader volume, Å³": 31.1, "guest's moment, μB": 0.0, "relaxation volume, Å³": -4.6, "atoms around the guest (x y z from it, Å)": "Al 0.98 2.38 0.00; Al 2.55 -0.36 0.00; Ti -0.56 1.40 2.24; Ti -0.56 1.40 -2.24; Ti 0.95 -1.21 -2.24; Ti 0.95 -1.21 2.24; Al -2.08 2.20 0.00; Al 0.95 -2.92 0.00; Ti -2.07 -1.16 2.20; Ti -2.07 -1.16 -2.20"}, "the highest saddle, in r²SCAN": {"on a hop in which": "an atom of Al moves 3.13 Å", "that atom's nearest atoms' distances, Å": {"Al": [2.6], "Ti": [2.64, 2.64, 3.07, 3.07, 3.09, 3.09], "Ru": [2.68]}, "guest's nearest atoms' distances, Å": {"Al": [2.68, 2.87, 3.13, 3.2, 3.31], "Ti": [2.72, 2.72, 2.88, 2.88, 3.03, 3.03]}, "guest's moment, μB": -0.12, "relaxation volume, Å³": -4.3, "atoms around the guest (x y z from it, Å)": "Al 2.24 -1.48 0.00; Ti 1.15 -0.83 2.32; Ti 1.15 -0.83 -2.32; Al 1.16 2.63 0.00; Ti -0.31 1.76 2.26; Ti -0.31 1.76 -2.26; Ti -1.82 -0.85 2.27; Ti -1.82 -0.85 -2.27; Al -1.82 -2.54 0.00; Al -1.85 2.60 0.00; Al -3.31 0.06 0.00"}, "path": {"about": "Energies here are r²SCAN's with the quicker settings, over form A, which is the lowest with the final ones. These hops can be repeated without end, and each round advances the guest by 2.65 Å along [2 1 0] on average.", "forms": {"A": {"energy, eV": 0.0, "form": "The guest is on a site of Al, 0.68 Å from its centre. Empty site: Al (3.7 Å from the guest)."}, "B": {"energy, eV": 0.07, "form": "The guest is on a site of Al, 0.12 Å from its centre. Empty site: Al (3.2 Å from the guest)."}}, "hops": [{"from": "A", "to": "B", "in which": "an atom of Al moves 3.02 Å", "top, eV": 0.28}, {"from": "B", "to": "B", "in which": "an atom of Al moves 3.13 Å", "top, eV": 0.88}, {"from": "B", "to": "B", "in which": "the guest moves 3.27 Å", "top, eV": 0.52}, {"from": "B", "to": "A", "in which": "the guest moves 0.61 Å", "top, eV": 0.07}]}, "notes_on_the_results": {"doubts": ["The search stopped with hops still untried that might give a lower path."]}, "run_times": ["r²SCAN relaxation of the perfect supercell, in our DFT code (128 atoms): 74 s on 16 vCPUs (AMD EPYC).", "r²SCAN single points at the full cutoff, on the fine mesh with a search for lower electronic states, and on the coarse mesh, in our DFT code, 8 runs (127 to 128 atoms): 404 to 2,175 s each on 32 vCPUs (AMD EPYC, Intel Xeon).", "single points in PBEsol, RPBE, optB86b-vdW, in our DFT code, 4 runs (127 to 128 atoms): 131 to 3,732 s each on 8 vCPUs (AMD EPYC, Intel Xeon).", "relaxations of a reference crystal or molecule in each functional, in our DFT code, 10 runs (1 to 8 atoms): 5 to 40 s each on 8 vCPUs (AMD EPYC).", "a search for forms and paths with the learned potential PET-OMat-S 1.0, which only proposes structures (127 atoms): 1,307 s on 8 vCPUs (AMD EPYC).", "a stretch of the search for the lowest path, which is many r²SCAN relaxations and elastic bands, in our DFT code, 8 runs (127 atoms): 3 to 8,246 s each on 16 vCPUs (AMD EPYC, Intel Xeon).", "single points in HSE06, in our DFT code (127 atoms): 3,358 s on 32 vCPUs (AMD EPYC).", "a search for single sites' forms with the learned potential PET-OMat-S 1.0, which only proposes structures, 2 runs (127 to 128 atoms): 82 to 171 s each on 4 vCPUs (AMD EPYC, Intel Xeon).", "r²SCAN relaxations of one site, in our DFT code, 2 runs (127 to 128 atoms): 98 to 425 s each on 8 vCPUs (AMD EPYC)."]}